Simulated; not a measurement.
{"formula": "MgTa2O6", "space_group": "P4_2/mnm", "property": "electronic permittivity and Born charges", "method": {"name": "HSE06 perturbation theory, with the ions held, on the structure from r²SCAN", "program": "dft", "known_error": "In our tests of HSE06 on 19 crystals without moments, the electronic permittivity was typically 2% from the measured one, and at worst 35% too low."}, "notes": ["The indices and the reflectance, at normal incidence, hold well below the gap and above the vibrations, and the polarisability is by Clausius and Mossotti's relation. A single permittivity is a mean over directions, and the single index and the reflectance follow from the mean electronic permittivity. The principal indices are listed lowest first, and the birefringence is their spread.", "Tensors have x along a and y in the plane of a and b, and a Born tensor is that of the atom at its site's listed position, with a row for each direction of the field. An element's sites are numbered in the structure's order.", "The structure's stability wasn't tested in HSE06.", "The values leave out spin–orbit coupling.", "The remaining notes are on the crystal's structure and ground state.", "A real form can lie above another if it is made at high pressure or temperature. DFT can also misrank two forms, as r²SCAN puts rutile above anatase, and hcp Co above bcc.", "In a wide-gap oxide of Ti, V, Nb, Ta, Mo or W, the gap in r²SCAN is typically 0 to 15% below the measured edge of absorption, by our tests."], "structure": {"cell": {"a": 4.724, "c": 9.191}, "sites": [["Mg", "2a", 0, 0, 0], ["Ta", "4e", 0, 0, 0.3322], ["O", "4f", 0.3106, 0.3106, 0], ["O", "8j", 0.2977, 0.2977, 0.3244]], "relaxed_in": "r²SCAN", "starting_structure": "a measured one from the Crystallography Open Database"}, "values": {"electronic_permittivity": 4.37, "refractive_index": 2.09, "principal_refractive_indices": [2.06, 2.06, 2.151], "birefringence": 0.091, "reflectance_below_the_gap": 0.125, "electronic_polarisability_Å3_per_formula_unit": 13.0, "electronic_permittivity_tensor": [[4.24, 0, 0], [0, 4.24, 0], [0, 0, 4.63]], "born_charges_e": [{"site": "Mg", "mean": 2.36, "tensor": [[2.3, 0.24, 0], [0.24, 2.3, 0], [0, 0, 2.48]]}, {"site": "Ta", "mean": 7.02, "tensor": [[6.74, 0.73, 0], [0.73, 6.74, 0], [0, 0, 7.6]]}, {"site": "O1", "mean": -2.57, "tensor": [[-1.84, -0.57, 0], [-0.57, -1.84, 0], [0, 0, -4.01]]}, {"site": "O2", "mean": -2.82, "tensor": [[-3.02, -1.67, 0.91], [-1.67, -3.02, 0.91], [0.8, 0.8, -2.41]]}]}, "measured": ["The measured refractive index is 2.18, for light polarised along c, in white light, by focusing through a polarising microscope, on a single crystal (Higuchi et al., Journal of the Ceramic Society of Japan, 1993).", "The measured refractive index is 2.07, for light polarised in the basal plane, in white light, by focusing through a polarising microscope, on a single crystal (Higuchi et al., Journal of the Ceramic Society of Japan, 1993).", "An index that is measured with visible or near-infrared light lies above its long-wavelength limit, and the more so the nearer the light is to the gap."], "ground_state": {"method": "r²SCAN", "program": "dft", "energy_above_hull_meV_per_atom": 6, "magnetic_order": "none"}, "notes_on_the_results": {"notes": ["The field's k-mesh was a little too coarse. So the response is corrected by two thirds of the change that r²SCAN shows from that mesh to a converged one, since HSE06's electronic permittivity changed by about that share in our tests. Uncorrected, its mean is 4.36.", "The remaining notes are on the crystal's structure and ground state.", "The crystal lies 6 meV per atom above another structure of this formula, one built by analogy with a form of CdTa₂O₆, in space group Pbcn."]}, "run_times": {"this_property": ["HSE06 single point (18 atoms, 18 k-points): 12 s on 16 vCPUs (AMD EPYC).", "HSE06 DFPT permittivity and Born charges with their ground state (18 atoms, 18 k-points): 1.8 min on 16 vCPUs (AMD EPYC).", "r²SCAN DFPT permittivity and Born charges with their ground state (18 atoms, 18 k-points): 29 s on 4 vCPUs (AMD EPYC).", "r²SCAN DFPT permittivity and Born charges with their ground state (18 atoms, 75 k-points, 144-point k-mesh for the field's response in a reduced basis): 88 s on 16 vCPUs (AMD EPYC).", "Together these used 58 vCPU-minutes."]}}